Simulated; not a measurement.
{"formula": "Sr2PdIn6", "space_group": "P-3m1", "property": "optical response and colour of a metal", "method": {"name": "r²SCAN", "program": "dft", "known_error": "In our tests on 21 metals, its reflectance near 633 nm missed the measured one by 4 percentage points in the median, but by 19 to 28 in copper, TiN and AuAl₂, and in an earlier test by 38 in VN."}, "notes": ["The spectrum is that of independent particles, without local fields or spin–orbit coupling. The free electrons' damping isn't calculated, but taken as 0.1 eV. The transitions between bands are smeared by 0.1 eV, and their lifetimes, which would smooth peaks and dips, are left out.", "A reflectance is a flat surface's at normal incidence, and the colour is that of its mirror reflection in daylight. They and ε are means over polarisations. The film is free-standing and has that mean ε, and the sunlight is AM1.5G. The sphere is far smaller than the wavelength, and a value for a range is a mean over photon energy. The dip is the lowest clear local minimum from 390 to 750 nm, and its place is only rough.", "The lowest plasmon is taken as the first energy at which ε₁ rises through zero with an ε₂ under 2, or under 5 if that zero is sharp. The strongest peak of energy loss can lie far higher. Over 8 eV ε₁ often grazes zero, so the plasmon can be many eV wide, and another zero could have counted. Its energy hasn't been tested against measurement."], "values": {"unscreened_plasma_energy_of_free_electrons_eV": 4.82, "least_unscreened_plasma_energy_over_polarisations_eV": 4.57, "polarisation_of_plasmon_and_onset": "none, as they are those of the mean ε", "lowest_plasmon_eV": 11.1, "interband_onset_eV": null, "reflectance_percent": {"450 nm": 54, "550 nm": 61, "633 nm": 71, "650 nm": 72}, "permittivity_at_633_nm": {"ε1": -14, "ε2": 13}, "dip_in_reflectance": {"wavelength_nm": 420, "reflectance_percent": 52}, "interband_ε2": {"0.5 eV": 82, "0.75 eV": 70, "1 eV": 55, "1.25 eV": 34, "1.5 eV": 23, "2 eV": 12, "3 eV": 10, "5 eV": 4.3}, "plasmonic_quality_−ε1/ε2_at_633_nm": 1.1, "colour_CIELAB": {"L*": 84, "a*": 3, "b*": 8, "C*": 9}, "sunlight_absorbed_by_an_opaque_piece_percent": 29, "daylight_through_a_10_nm_film_percent": 33, "width_of_hyperbolic_range_eV": 0.0, "absorption_of_a_small_sphere_in_water_um2_per_um3": {"400 to 700 nm": 21, "700 to 1350 nm": 3.5}, "mean_interband_ε2_from_800_to_2500_nm": 51}, "structure": {"cell": {"a": 6.56, "c": 6.358}, "sites": [["Sr", "2d", "1/3", "2/3", 0.155], ["Pd", "1a", 0, 0, 0], ["In", "6i", 0.1711, 0.8289, 0.6861]], "relaxed_in": "r²SCAN", "starting_structure": "a calculated one from the Alexandria database"}, "ground_state": {"method": "r²SCAN", "program": "dft", "energy_above_hull_meV_per_atom": 77, "magnetic_order": "none"}, "notes_on_the_results": {"notes": ["The free electrons' plasma energy is 4.82 eV (4.9 across c and 4.6 along c). With the transitions between bands, the lowest plasmon lies at 11.10 eV, where the mean ε₁ rises through zero and ε₂, with the free electrons' part, is 0.46.", "The mean ε₂ of the transitions between bands is already over 1 at 0.3 eV, the lowest energy that is looked at, so no onset is given. A clear window, in which it stays under 1 just above the plasmon, is looked for only where the plasmon lies under 5 eV.", "At 633 nm, by axis, ε is −16 + 14i across c and −8.5 + 10i along c. Depending on the polarisation, it reflects 75% across c and 64% along c, a contrast of 11 points.", "The absorption of a small sphere of it in water has no strong, clear peak between 0.5 and 5 eV, but rises to 123 μm² per μm³ by 5 eV. The sphere's plasmon needs ε₁ near −3.5 and a small ε₂.", "From 2.73 eV to 3.24 eV, ε₁ is negative for one polarisation and positive for another. But to count as hyperbolic it has to be larger in size than ε₂ in both, and no such range is 0.05 eV wide. Within that stretch it comes nearest at 2.92 eV, where ε is −5.6 + 9.4i across c and 0.95 + 11i along c."]}, "run_times": {"this_property": ["r²SCAN single point with independent-particle optics (9 atoms, 336 k-points, 141 bands, k·p interpolation between the k-points): 94 s on 4 vCPUs (AMD EPYC)."]}}